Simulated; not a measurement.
{"formula": "Cu2CdSiSe4", "space_group": "I-42m", "property": "piezoelectric response", "method": {"name": "r²SCAN, from the Berry phases and stresses of strained cells, the Born charges and the vibrations at Γ, at 0 K", "program": "dft", "known_error": "In our tests of r²SCAN on three crystals like wurtzite, d₃₃ was 2 to 20% from the measured one, and a soft crystal's coefficients, or those whose electrons' and atoms' parts largely cancel, can be much further off."}, "notes": ["The coefficients are the independent ones of one domain, in Voigt's notation, with x along a and y in the plane of a and b. e is for a held strain, and d for a free crystal. Both change sign in the inverted crystal.", "The remaining notes are on the crystal's structure and ground state.", "r²SCAN puts Cu's and Ag's filled d levels too high, so such a compound's gap is typically 0.6 to 1.1 eV too narrow, and can close."], "caution": "Some of these results are doubtful; see the notes after them.", "structure": {"cell": {"a": 5.733, "c": 10.897}, "sites": [["Cu", "4d", 0, 0.5, 0.25], ["Cd", "2a", 0, 0, 0], ["Si", "2b", 0, 0, 0.5], ["Se", "8i", 0.2229, 0.2229, 0.3687]], "relaxed_in": "r²SCAN", "starting_structure": "a calculated one from the Alexandria database"}, "values": {"largest_longitudinal_e_C_per_m2": 0.17, "largest_longitudinal_d_pC_per_N": 2.4, "largest_shear_d_pC_per_N": 5.2, "size_of_hydrostatic_d_pC_per_N": 0.0, "largest_longitudinal_g_mV_m_per_N": 23.8, "largest_thickness_coupling_k2_percent": 0.3, "largest_shear_thickness_coupling_k2_percent": 0.9, "largest_clamped_film_e31f_C_per_m2": 0.18, "largest_harvesting_figure_GPa": 0.34, "e_C_per_m2": {"e14": -0.18, "e36": -0.07}, "d_pC_per_N": {"d14": -5.2, "d36": -2.0}, "elastic_constants_GPa": {"C11": 92.2, "C12": 59.4, "C13": 56.0, "C33": 83.3, "C44": 35.7, "C66": 37.2}}, "ground_state": {"method": "r²SCAN", "program": "dft", "energy_above_hull_meV_per_atom": 0, "magnetic_order": "none"}, "notes_on_the_results": {"notes": ["The longitudinal e is largest in size along (x, y, z) = (0.58, 0.58, 0.58), at −0.17 C/m². Of that, +0.71 comes from the electrons with the atoms held, and −0.88 from the atoms' shifts.", "A plate's most nearly longitudinal thickness vibration has a coupling k² of up to 0.3%, with the plate's normal along (x, y, z) = (0.57, 0.57, 0.59). Along it, the static permittivity with the cell held is 11.2, and the stiffness against stretching is 116 GPa. A shear thickness vibration's k² is up to 0.9%, with the normal along the lattice's [110]. Its motion is along (x, y, z) = (0.00, 0.00, 1.00), with an e of 0.18 C/m² in size and a stiffness at zero field of 35.7 GPa. The static permittivity along that normal is 11.5.", "In a film that its substrate holds in the plane, the transverse coefficient e₃₁,f, which is the charge on its faces for a stretch in the plane, is up to 0.18 C/m² in size, with the film's normal along a. With that normal, e₃₁,f is −0.18 C/m² for a stretch along (x, y, z) = (0.00, 0.71, 0.71), against +0.18 for one across that. Of the −0.18, +0.63 comes from the electrons with the atoms held, and −0.81 from the atoms' shifts. The harvesting figure e₃₁,f²/ε is up to 0.34 GPa, with the normal along a, where the film's relative permittivity is 11.5.", "In size, the largest longitudinal d is 2.4 pC/N, along (x, y, z) = (0.58, 0.58, 0.58). The largest voltage coefficient g of a plate with electrodes on its faces, which is d over the free crystal's permittivity, both along its normal, is 23.8 mV m/N, along (x, y, z) = (0.57, 0.57, 0.59). The largest shear coefficient of any cut is 5.2 pC/N in size, with the field along a, and the shear in the plane normal to the field. The crystal isn't polar, so an equal pressure on all sides gives no polarisation.", "The electrons' and the atoms' parts largely cancel, so e and the figures that follow from it are rough."]}, "run_times": {"this_property": ["r²SCAN DFPT Γ-point phonons, permittivity and Born charges with their ground state (8 atoms, 200 k-points, further k-points of its own for the field's response): 71 s on 16 vCPUs (AMD EPYC).", "r²SCAN single point with Berry-phase polarisation, 3 runs (8 atoms, 8×8×8 k-mesh): 70 s to 1.8 min each on 4 vCPUs (AMD EPYC), summing to 4.6 min.", "r²SCAN single point with Berry-phase polarisation, 2 runs (8 atoms, 8×8×8 k-mesh): 53 s each on 16 vCPUs (AMD EPYC).", "Together these used 66 vCPU-minutes."]}}